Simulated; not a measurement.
{"formula": "BaRhAs2", "space_group": "Fmm2", "property": "Bader charges", "method": {"name": "r²SCAN, with Bader's analysis of the density", "program": "our DFT code", "known_error": "In our tests on over 100 crystals, our DFT code's and VASP's mean charges of an element differed by 0.01 e in the median, and by about 0.3 e at most, in perchlorates, where our DFT code's match a calculation with all the electrons."}, "notes": ["Sites are numbered by element in the order of the structure's list, and are given only where an element's atoms differ by 0.05 e or more.", "A Bader charge is not an oxidation state: in a salt it's usually smaller, and in an alloy it also counts how the atoms share the space.", "Our own script averages the atoms' charges, and gives any maximum of the density on a bond between two like atoms of a non-metal or metalloid to those atoms.", "Electrons between the atoms, as in an electride, count as an atom's unless the density has a maximum there."], "values": {"mean_charges_e": {"Ba": 1.27, "Rh": -0.25, "As": -0.51}, "charges_of_unlike_sites_e": {"As1": -0.4, "As2": -0.62}, "mean_basin_volumes_Å3": {"Ba": 27.0, "Rh": 18.4, "As": 25.9}}, "structure": {"cell": {"a": 5.833, "b": 23.193, "c": 5.749}, "sites": [["Ba", "8c", 0, 0.1126, 0], ["Rh", "8b", 0.25, 0.25, 0.2487], ["As", "8c", 0, 0.1919, 0.4987], ["As", "8d", 0.211, 0, 0.2782]], "relaxed_in": "r²SCAN", "starting_structure": "a calculated one from the Alexandria database"}, "ground_state": {"method": "r²SCAN", "program": "our DFT code", "energy_above_hull_meV_per_atom": 62, "magnetic_order": "none"}, "notes_on_the_results": {"notes": ["The remaining notes are on the crystal's structure and ground state.", "Another structure of this formula, one from Alexandria in space group Cmcm, lies 12 meV per atom below the crystal."]}, "run_times": {"this_property": ["Our DFT code, r²SCAN single point with Bader charges (8 atoms, 576 k-points): 59 s on 4 vCPUs (Intel Xeon)."]}}